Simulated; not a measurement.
{"formula": "Na2Se2", "space_group": "P6_3/mmc", "property": "Seebeck coefficient against doping and temperature", "of": {"carriers": "holes"}, "method": {"name": "Boltzmann equation at a constant relaxation time, on r²SCAN's bands with spin–orbit coupling and without rVV10", "program": "The DFT code and BoltzTraP2 26.3.1", "known_error": "In our tests on 18 doped crystals with gaps under 1 eV in r²SCAN, it missed 76 measured coefficients by 24 μV/K in the median, and nine in ten by under 100. Our checks add no k-points between the lines that a note describes, so a value can occasionally be off by several times what they show, above all where many bands cross near an edge, as in a supercell."}, "notes": ["Each mass is that of one parabolic band with as many holes and the same conductivity or Seebeck coefficient. Those are of the holes alone, and count the undoped crystal's own among them.", "The values without an axis are for grains of all orientations side by side.", "While one sign of carrier conducts, the coefficient depends on how the relaxation time changes with energy, and not on its length. The second set of values has scattering in proportion to the density of states, which in doped crystals missed measurements by more, nearly always falling short, and sometimes had the wrong sign.", "Doping only moves the Fermi level in the static crystal's bands, which is crude at 10²¹ per cm³. Phonon drag and polarons are left out, and whether the crystal can be so doped or so heated isn't calculated."], "caution": "Some of these results are doubtful; see the notes after them.", "structure": {"cell": {"a": 4.626, "c": 10.668}, "sites": [["Na", "2a", 0, 0, 0], ["Na", "2c", "1/3", "2/3", 0.25], ["Se", "4f", "1/3", "2/3", 0.6354]], "relaxed_in": "r²SCAN+rVV10", "starting_structure": "a calculated one from the Materials Project"}, "values": {"net_doping_per_cm3": [1e+18, 1e+19, 1e+20, 1e+21], "seebeck_coefficient_microvolt_per_K": {"300 K": [476, 286, 150, 95], "600 K": [655, 470, 291, 154], "900 K": [-32, 512, 364, 189]}, "seebeck_coefficient_with_scattering_by_density_of_states_microvolt_per_K": {"300 K": [385, 192, 37, 43], "600 K": [465, 320, 142, 76], "900 K": [-406, 170, 226, 112]}, "seebeck_coefficient_by_axis_microvolt_per_K": {"a": {"300 K": [453, 262, 117, 88], "600 K": [617, 432, 258, 148], "900 K": [-68, 488, 346, 188]}, "c": {"300 K": [530, 340, 197, 99], "600 K": [698, 512, 324, 158], "900 K": [null, 533, 378, 190]}}, "conductivity_over_relaxation_time_1e18_per_ohm_m_s": {"300 K": [0.026, 0.25, 1.9, 15], "600 K": [0.018, 0.18, 1.7, 15], "900 K": [0.06, 0.16, 1.5, 15]}, "conductivity_over_relaxation_time_by_axis_1e18_per_ohm_m_s": {"a": {"300 K": [0.027, 0.26, 1.7, 8.7], "600 K": [0.014, 0.14, 1.2, 9.1], "900 K": [0.044, 0.11, 1.0, 9.0]}, "c": {"300 K": [0.024, 0.24, 2.4, 27], "600 K": [0.025, 0.25, 2.5, 27], "900 K": [0.093, 0.27, 2.6, 26]}}, "undoped_seebeck_coefficient_microvolt_per_K": {"600 K": -376, "900 K": -250}, "undoped_seebeck_coefficient_with_scattering_by_density_of_states_microvolt_per_K": {"600 K": -600, "900 K": -416}, "undoped_seebeck_coefficient_by_axis_microvolt_per_K": {"a": {"600 K": -382, "900 K": -269}, "c": {"600 K": -370, "900 K": -232}}, "undoped_conductivity_over_relaxation_time_1e18_per_ohm_m_s": {"600 K": 0.0035, "900 K": 0.072}, "undoped_conductivity_over_relaxation_time_by_axis_1e18_per_ohm_m_s": {"a": {"600 K": 0.0028, "900 K": 0.054}, "c": {"600 K": 0.0049, "900 K": 0.11}}, "undoped_carriers_of_each_sign_per_cm3": {"600 K": 4.2e+16, "900 K": 9.9e+17}, "fermi_level_below_the_valence_band_top_eV": {"300 K": [-0.08, -0.01, 0.07, 0.2], "600 K": [-0.24, -0.12, 0.01, 0.17], "900 K": [-0.4, -0.26, -0.07, 0.14]}, "conductivity_mass_in_electron_masses": {"300 K": [1.1, 1.1, 1.5, 1.9], "600 K": [1.6, 1.6, 1.7, 1.9], "900 K": [1.8, 1.8, 1.8, 1.9]}, "seebeck_mass_in_electron_masses": {"300 K": [0.88, 0.91, 1.3, 3.4], "600 K": [1.9, 1.9, 2.2, 3.2], "900 K": [2.5, 2.5, 2.6, 2.9]}, "highest_power_factor_over_relaxation_time_1e10_W_per_m_K2_s": {"300 K": 13, "600 K": 35, "900 K": 52}, "doping_at_that_power_factor_per_cm3": {"300 K": 1e+21, "600 K": 1e+21, "900 K": 1e+21}, "seebeck_coefficient_at_that_power_factor_microvolt_per_K": {"300 K": 95, "600 K": 154, "900 K": 189}, "with_a_coefficient_of_at_least_100_microvolt_per_K": {"highest_power_factor_over_relaxation_time_1e10_W_per_m_K2_s": {"300 K": 12}, "doping_at_that_power_factor_per_cm3": {"300 K": 8e+20}, "seebeck_coefficient_at_that_power_factor_microvolt_per_K": {"300 K": 101}}, "gap_of_these_bands_eV": 0.71}, "ground_state": {"method": "r²SCAN+rVV10", "program": "dft", "energy_above_hull_meV_per_atom": 0, "magnetic_order": "none"}, "notes_on_the_results": {"notes": ["The undoped crystal's own electrons and holes change the coefficient by 10 μV/K or more up to 10¹⁸ per cm³ at 600 K and up to 10¹⁹ at 900 K, and the second set's often at heavier doping and lower temperature too. Those values, of which some even have their sign reversed, hang on the gap, and on giving electrons and holes the same relaxation time. r²SCAN usually makes a gap too narrow. HSE06 gives these bands a gap of 1.27 eV.", "The bands have a gap of 0.71 eV, against a gap of 0.84 eV without spin–orbit coupling.", "Within 0.3 eV of their top, the valence bands have maxima at Γ (one valley) and at Γ (one valley, 0.26 eV lower).", "The sums count the calculated bands' states within 1.2 eV of the band edges, with BoltzTraP2's limit on the Fermi function's argument (fd._FD_XMAX) set to 60. For the second set, our script finds the mean squared velocity at each energy in bins of 0.005 meV, on up to eight randomly shifted k-meshes.", "BoltzTraP2 interpolated the bands from 162 k-points that symmetry leaves distinct, and misses further points near the edges by about 1 meV. The crystal's lattice planes lie up to 10.7 Å apart, so each k-point near a band edge was put on a line of 16 across the zone, at right angles to those planes. As a check, the sums were repeated with lines of half as many, and with a Fourier series that is smoother from one line to the next, each time with other random shifts. That changes the given tables of Seebeck coefficients and conductivities by 4% or less, with a coefficient's size taken as at least 86 μV/K and at most 500. Any that it changes by over 5%, or doesn't give, is null, as is an axis's coefficient wherever its conductivity is. So is any mass or power factor that rests on one, or itself changes by over 10%, or whose best doping isn't settled.", "The undoped values hang on the gap, and the coefficient above all on the assumption that electrons and holes have the same relaxation time. At 600 K they hold only for a perfect crystal, since a real one's defects can outnumber so few carriers. At 300 K so few carriers cross the gap that they aren't given.", "The highest power factor is sought among the dopings of 10¹⁷ to 10²¹ per cm³ that give the coefficient the carriers' own sign, and leave the Fermi level within 0.5 eV of the gap. At 300, 600 and 900 K it is still rising at one of those limits. At 300 K its coefficient is under 100 μV/K in size, so the carriers' own conduction of heat would leave a poor thermoelectric.", "The remaining notes are on the crystal's structure and ground state.", "Only estimates put some other structures of this formula higher, so one may still be lower. They rest partly on a stored DFT result in the DFT code's r²SCAN, shifted by a fit to the scale of the DFT code's r²SCAN+rVV10, and partly on a structure that a learned potential relaxed, and DFT didn't.", "At its size, the gap in r²SCAN+rVV10 is typically 20 to 40% too narrow, by our tests, and can be under half the real one."]}, "run_times": {"this_property": ["r²SCAN single point, 2 runs (8 atoms): 5 s (75 k-points) and 6 s (256 k-points) on 4 vCPUs (AMD EPYC).", "r²SCAN single point with band energies, 2 runs (8 atoms, 147 k-points): 6 s (bands at 3 k-points) and 8 s (bands at 71 k-points) on 4 vCPUs (AMD EPYC).", "r²SCAN+SOC single point with band energies, 2 runs (8 atoms, 147 k-points): 11 s (bands at 44 k-points) and 12 s (bands at 30 k-points) on 16 vCPUs (AMD EPYC).", "r²SCAN+SOC single point with band energies (8 atoms, 147 k-points, bands at 3 k-points): 13 s on 4 vCPUs (AMD EPYC).", "r²SCAN+SOC single point with band energies (8 atoms, 147 k-points, bands at 115 k-points): 2.6 min on 4 vCPUs (Intel Xeon).", "BoltzTraP2, band interpolation and Boltzmann transport, 3 runs (8 atoms, 6 bands): from 8 s (98 irreducible k-points) to 12 s (162 irreducible k-points) on 4 vCPUs (AMD EPYC), summing to 31 s.", "BoltzTraP2, band interpolation and search for valleys (8 atoms, 6 bands, 53 irreducible k-points): 3 s on 4 vCPUs (AMD EPYC).", "Together these used 22 vCPU-minutes."]}}